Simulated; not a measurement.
{"formula": "Sr4PtTi3O12", "space_group": "P4/m", "property": "lattice thermal conductivity", "of": {"temperature_K": 600}, "method": {"name": "the phonons' Boltzmann equation with three-phonon, four-phonon and isotope scattering, and wave-like tunnelling between branches, on forces from r²SCAN", "program": "The DFT code, phono3py 4.13 and FourPhonon 1.3, with our own scripts for the force constants", "known_error": "In our tests near 300 K, some in PBEsol, crystals that were too anharmonic for this method or had imaginary modes came out at 0.3 to 4 times the measured value."}, "notes": ["The crystal is taken as perfectly ordered, and any mixing of its elements on one kind of site, as in a solid solution, would usually lower the conductivity, and greatly if their masses differ widely.", "An element's sites are numbered in the order in which the structure lists them.", "Wavevectors q are in the reciprocal axes of the conventional cell.", "The values leave out spin–orbit coupling.", "The remaining notes are on the crystal's structure and ground state.", "In our tests on compounds of Rh, Ir, Pd, Pt or Au with oxygen or a halogen, the gap in r²SCAN was typically 30 to 50% narrower than HSE06's, which may itself be too wide."], "caution": "Some of these results are doubtful; see the notes after them.", "structure": {"cell": {"a": 5.524, "c": 7.861}, "sites": [["Sr", "4i", 0, 0.5, 0.2533], ["Pt", "1a", 0, 0, 0], ["Ti", "1b", 0, 0, 0.5], ["Ti", "1c", 0.5, 0.5, 0], ["Ti", "1d", 0.5, 0.5, 0.5], ["O", "2g", 0, 0, 0.2536], ["O", "2h", 0.5, 0.5, 0.2508], ["O", "4j", 0.2194, 0.2879, 0], ["O", "4k", 0.2347, 0.7345, 0.5]], "relaxed_in": "r²SCAN", "starting_structure": "a guess, made by putting other elements into another crystal's structure, and relaxing or resizing it with learned potentials"}, "values": {"conductivity_W_per_m_K": null}, "ground_state": {"method": "r²SCAN", "program": "dft", "energy_above_hull_meV_per_atom": 0, "magnetic_order": "none"}, "notes_on_the_results": {"notes": ["The conductivity isn't settled, since at 600 K the calculated widths of its phonons are on average 9.6% of their frequencies, and we trust this perturbation theory only up to 8%. The fitted force constants give no imaginary phonon.", "The solution itself came to 2.47 W/(m K), as a mean over directions. That and the figures below may be far off, and count as no values. In our tests, crystals that were too anharmonic mostly came out at 0.4 to 0.9 times their measured conductivities, but CuI at 4 times. The force constants were fitted to the forces in 70 randomly displaced supercells, with Born charges found by perturbation theory with r²SCAN.", "By direction, the solution came to 2.47 W/(m K) in the plane of a and b, and 2.47 along c.", "The heat capacity is 3.23 MJ/(m³ K). In displacements as large as classical thermal motion's, the cubic forces are 19% of the harmonic ones. The strongest bonds set that figure, which says little of a loosely held atom. Over all the modes, most of which carry little heat, the phonons' widths are on average 9.6% of their frequencies. Four-phonon collisions make 24% of the scattering of those that carry the heat.", "Half of the heat is carried by phonons below 166 cm⁻¹, and nine tenths below 396, in a spectrum that reaches 825. Half is carried by free paths of over 0.87 nm, in modes that hold 8.6% of the heat capacity. Half is carried by phonons that are faster than 3.1 km/s, and half by those that live longer than 0.27 ps. These medians follow whichever modes still carry the heat, so more scattering can raise them.", "By frequency, in steps of 50 cm⁻¹ from zero, the shares of the heat are 13, 23, 9, 16, 13, 7, 5, 4, 3 and 2%, with 5% above 500. By branch, counted from the lowest at each wavevector, the first 6 carry 11, 13, 8, 3, 2 and 1%, and the other 54 together 62%.", "These are the 8 modes with the largest shares of the heat on this mesh of 405 wavevectors, each with its number of equivalent wavevectors, its frequency, speed and lifetime, and their joint share: branch 3 at q = (1/9, 0, 0), ×4, 47 cm⁻¹, 6.9 km/s, 2.6 ps, 3.1%; branch 2 at q = (1/9, 0, 0), ×4, 29 cm⁻¹, 4.2 km/s, 3.1 ps, 1.4%; branch 2 at q = (1/9, 0, 1/5), ×8, 43 cm⁻¹, 3.7 km/s, 1.8 ps, 1.3%; branch 3 at q = (0, 0, 1/5), ×2, 63 cm⁻¹, 6.5 km/s, 1.7 ps, 1.3%; branch 2 at q = (1/9, 1/9, 0), ×4, 37 cm⁻¹, 3.7 km/s, 4.1 ps, 1.3%; branch 1 at q = (1/9, 0, 1/5), ×8, 40 cm⁻¹, 3.6 km/s, 1.8 ps, 1.2%; branch 4 at q = (1/9, 1/9, 0), ×4, 67 cm⁻¹, 6.5 km/s, 1.1 ps, 1.1%; branch 1 at q = (1/9, 1/9, 1/5), ×8, 47 cm⁻¹, 3.5 km/s, 1.8 ps, 1.0%. The modes nearest Γ also stand for the longer waves that the mesh misses, so their shares, and those of the lowest frequencies, depend on the mesh. The four-phonon rates are sampled at random, so the lifetime and share of a mode that is scattered mostly that way can be far off.", "It would be 17% higher without four-phonon scattering, the same with one isotope of each element, and 1% lower by relaxation times, which treat every collision as resisting the flow. Tunnelling between modes gives 54% of it, or 1.3 W/(m K), which is left out of the shares of the heat above. Our own correction for the longest sound waves, which phono3py's mesh samples poorly, gives 3% of the conductivity. In grains of 100 nm, whose walls scatter every phonon, it is 2.43 W/(m K), or 98% as much. That includes 1.3 W/(m K) of tunnelling, which was calculated again with the walls' scattering added to the modes' widths. Of the heat in those grains, tunnelling aside, half is carried below 168 cm⁻¹ and nine tenths below 399, and the lowest three branches carry 31%. Tunnelling isn't calculated again for the mean values without four-phonon scattering and with one isotope of each element, but is held at 1.3 W/(m K).", "By the fitted force constants, the lowest optical mode at Γ is 39 cm⁻¹, with 94% of its kinetic energy on O (29% on O1 and 24% on O3); and the lowest mode of the waves that double the cell, at M, is 59 cm⁻¹, with 74% of its kinetic energy on O (21% on O1 and 20% on O3) and 26% on Sr. Under 40 cm⁻¹ the fit can be off by tens of cm⁻¹, and can hide a weak instability. A mode can be low because its atoms are heavy, so these shares needn't show which atom is held most loosely.", "At 600 K its phonons are strongly damped. Heat then also shifts their frequencies, which is left out, and can change the value by a third or more. This cell is nearly made up of copies of a smaller one, whose branches it folds together, so tunnelling's share isn't settled. In our test, on structures that a learned potential relaxed and with its forces, practically pure MgO, Si and AlN in cells of 16 to 64 atoms got 11 to 25% less conductivity than in their own cells, and up to 22% of it counted as tunnelling, against under 1%.", "A separate calculation of its harmonic spectrum, by frozen waves, found no imaginary mode at its own wavevectors.", "The remaining notes are on the crystal's structure and ground state.", "The crystal's relaxation began in space group P-1 with 20 atoms in the primitive cell, and ended within 0.03 Å of the higher symmetry of space group P4/m."]}, "run_times": {"this_property": ["Drawing of randomly displaced supercells: 2 s on 4 vCPUs (AMD EPYC).", "r²SCAN single point, 74 runs: from 11 s (60 atoms, 9 k-points) to 61 s (100 atoms, 12 k-points) on 16 vCPUs, summing to 36 min.", "r²SCAN DFPT permittivity and Born charges with their ground state (20 atoms, 64 k-points, further k-points of its own for the field's response): 2.0 min on 16 vCPUs (Intel Xeon).", "phono3py and FourPhonon, phonon Boltzmann transport with three-phonon scattering and randomly sampled four-phonon processes, after a fit of force constants to given forces (20 atoms, 405 three-phonon q-points): 4.0 min on 16 vCPUs (AMD EPYC).", "Together these used 11 vCPU-hours."]}}